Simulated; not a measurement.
{"formula": "Ta2VW3", "space_group": "P4/mmm", "property": "plasma frequency and Fermi velocity", "method": {"name": "r²SCAN", "program": "The DFT code and BoltzTraP2 26.3.1", "known_error": "In our tests on 28 metals, its plasma frequencies missed the measured ones by 13% in the median and were mostly too high, most of all in the magnets Fe and FeSn, at 1.7 and 2.6 times the measured."}, "notes": ["BoltzTraP2 interpolated the bands from 510 irreducible k-points. The sums over the Fermi surface are at 300 K, without spin–orbit coupling. The plasma frequency is Drude's, unscreened. All electrons are taken to have one mean free path λ, which isn't calculated. Correlations that make electrons heavier are left out."], "structure": {"cell": {"a": 3.178, "c": 9.532}, "sites": [["Ta", "2g", 0, 0, 0.3295], ["V", "1a", 0, 0, 0], ["W", "1d", 0.5, 0.5, 0.5], ["W", "2h", 0.5, 0.5, 0.1566]], "relaxed_in": "r²SCAN", "starting_structure": "a calculated one from the Alexandria database"}, "values": {"plasma_frequency_eV": 7.11, "rms_fermi_velocity_1e5_m_per_s": 6.15, "resistivity_times_mean_free_path_1e-16_ohm_m2": 6.86, "lowest_plasma_frequency_eV": 6.32, "highest_plasma_frequency_eV": 7.48, "resistivity_times_mean_free_path_along_best_axis_1e-16_ohm_m2": 6.15, "resistivity_times_mean_free_path_along_worst_axis_1e-16_ohm_m2": 8.92}, "ground_state": {"method": "r²SCAN", "program": "dft", "energy_above_hull_meV_per_atom": 70, "magnetic_order": "none"}, "notes_on_the_results": {"notes": ["The plasma frequency is 7.48 eV in the ab plane and 6.32 along c, with a root mean square of 7.11. On their own k-mesh, these sums have 0.82 states per eV and atom at the Fermi level.", "The resistivity times λ is 6.15 × 10⁻¹⁶ Ω m² in the ab plane and 8.92 along c, with a harmonic mean of 6.86."]}, "run_times": {"this_property": ["r²SCAN single point with band energies, 4 runs (6 atoms, 432 k-points): from 11 s (bands at 84 k-points) to 23 s (bands at 320 k-points) on 4 vCPUs, summing to 70 s.", "r²SCAN single point with band energies (6 atoms, 432 k-points, bands at 510 k-points): 7 s on 16 vCPUs (AMD EPYC).", "BoltzTraP2, band interpolation and Boltzmann transport, 3 runs (6 atoms, 9 bands): from 11 s (84 irreducible k-points) to 15 s (510 irreducible k-points) on 4 vCPUs (AMD EPYC), summing to 39 s.", "Together these used 9.1 vCPU-minutes."]}}